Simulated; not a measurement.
{"material": "amorphous HfAl₂O₅", "defect": "Zr in place of Hf", "method": "These results are calculated by density functional theory, in the hybrid HSE06 unless a key names another functional. The film is modelled by 6 periodic cells, with no surface, which were chosen from 8 for a low energy and a wide gap. First the learned potential PET-MAD-S 1.6 quenched them from the melt at about 70 K/ps, with springs to keep hot anions from pairing. r²SCAN then aged each by keeping whichever of over 100 local disturbances lowered it, and r²SCAN+rVV10 relaxed it to zero stress. Plain r²SCAN then relaxed its atoms once more. Each site is a random Hf atom of a cell. The film only relaxes about the defect, and isn't melted or annealed with it, so an impurity that was there during growth may be bonded otherwise. Our plane-wave PAW DFT code relaxed each charge at fixed volume and spin, first in r²SCAN (500 eV) from distorted starts and from the neighbouring charges' structures, and then in HSE06 (450 eV) from the best of those, at the k-point (¼, ¼, ¼), with Γ too for the band edges. Spin–orbit coupling and zero-point motion are left out. Charged cells have Kumagai and Oba's correction, and vertical levels that of Gake et al., both in our own code, with the film's dielectric constants from perturbation theory in r²SCAN, at Γ in one to three of its cells.", "known_error": "In our tests, mostly on vacancies, H and main-group guests in oxides and nitrides, a site's thermodynamic level in HSE06 moved by 0.05 eV in VASP at the same structures (root mean square), by 0.2 in a cell four times as large, and by 0.2 with 60% more starts, which moved a mean of six sites by 0.1. Most hardly moved, and a few by 1 eV or more. Those starts moved HSE06's vertical levels by 0.4 eV, and formation energies in both HSE06 and r²SCAN by 0.2, apart from two sites in Si₃N₄. Where we compared them, HSE06's gaps of such cells lay from about 1.5 eV under measured ones (SiO₂ and AlN) to about 1 over (Nb₂O₅), so whether a level near an edge is in a real film's gap isn't settled.", "check_against_measurements": "In HSE06, eleven vertical levels in amorphous oxides were 0.9 eV from measured absorption, photoemission and detrapping energies (root mean square), which misses our bar of 0.6, though an absorption also has the attraction that these leave out. The error in a change was 1.2 eV, against 2.1 for predicting none. HSE06's thermodynamic levels in two silicate glasses failed against redox potentials in melts: under 80% of pairs were in order, and changes were worse than predicting none. A melt compensates each charge and these cells don't, and the errors follow the defect's charge, by about 1 eV for each unit.", "definitions": "A level is the Fermi level at which two relaxed charges are equal in energy, whatever barrier lies between them. A vertical level keeps the atoms of its first charge, and has no attraction between electron and hole. Each method's edges are its own highest filled and lowest empty levels of the same cell with nothing added. They can be tail states, and they and the film's own traps can lie on the miscoordinated atoms that a fast quench leaves. U is the level at which a charge gains an electron less that at which it loses one. It is given only at sites where every carrier is on or beside the defect, and the spin on the Zr changes in both steps with no bond between anions made or broken, so its mean needn't be the difference of the mean levels. A carrier counts as spread if under about half of it lies in a sphere of 15 atoms' volume. So small a cell can't hold a shallow, hydrogen-like state. A state with no unpaired electron is spin-restricted. Each method has its own state of each charge, which is the lowest that it found, except that one with a spread carrier has to be 0.7 eV lower to count, and one with a carrier trapped elsewhere 0.5 eV. Charges that weren't tried can be lower, as the film itself can trap further carriers. A bond is any contact within 0.45 Å of the covalent radii's sum that no third atom bridges at over 80°. Formation energies have the Fermi level at the method's own valence edge, and exchange atoms with ω-Zr and hcp Hf. They leave out what the glass itself gained, where undoing the defect shows a gain. If the Zr held all the change, its formal valence would be the charge plus 4. An atom's spin or share is that in its Voronoi cell.", "charges_tried": ["+1", "0", "−1"], "site": "4 of 6", "place_angstrom": [7.44, 0.82, 7.65], "bonds_of_the_Hf_that_was_there_in_r2scan": "O at 2.06, O at 2.06, O at 2.09, O at 2.12, O at 2.21, O at 2.25 Å", "the_host_cells_atoms_by_number_of_bonds_in_r2scan": {"Al": {"4": 11, "5": 14, "6": 3}, "Hf": {"5": 1, "6": 5, "7": 7, "8": 1}, "O": {"3": 56, "4": 14}}, "structure_before_relaxing_made_from_the_r2scan_host": {"lattice_angstrom": [[10.934, -0.14, -0.253], [-0.141, 10.723, 0.307], [-0.256, 0.307, 10.741]], "positions_angstrom": {"Al1": [0.9, 2.64, 5.91], "Al2": [6.84, 1.38, 4.79], "Al3": [3.0, 7.56, 7.32], "Al4": [10.13, 5.94, 3.9], "Al5": [8.46, 6.09, 8.1], "Al6": [3.9, 10.09, 0.85], "Al7": [1.89, 6.0, 2.63], "Al8": [7.35, 5.9, 5.12], "Al9": [3.39, 3.3, 1.44], "Al10": [8.33, 7.01, 1.86], "Al11": [2.04, 9.38, 3.43], "Al12": [5.08, 3.22, 9.23], "Al13": [4.95, 5.26, 10.71], "Al14": [5.94, 6.22, 2.27], "Al15": [8.97, 0.22, 1.01], "Al16": [9.82, 8.04, 5.86], "Al17": [10.55, 1.04, 7.69], "Al18": [1.89, 9.73, 9.58], "Al19": [10.2, 8.96, 8.16], "Al20": [4.28, 7.53, 0.59], "Al21": [4.8, 0.83, 2.6], "Al22": [3.01, 4.69, 5.43], "Al23": [5.06, 3.91, 3.64], "Al24": [5.84, 6.25, 7.98], "Al25": [6.7, 0.94, -0.03], "Al26": [0.56, 5.75, 6.93], "Al27": [4.24, 2.04, 6.36], "Al28": [8.37, 3.32, 3.87], "Hf29": [4.0, 7.22, 4.4], "Hf30": [5.2, 9.39, 6.72], "Hf31": [0.33, 3.38, 2.32], "Hf32": [2.12, 2.41, 9.11], "Hf33": [1.56, 6.05, 10.22], "Hf34": [10.25, 0.5, 3.95], "Hf35": [8.27, 3.82, 0.59], "Hf36": [10.69, 8.16, 0.79], "Hf37": [6.69, 8.68, 10.14], "Hf38": [0.94, 0.61, 0.81], "Hf39": [10.09, 3.58, 8.93], "Hf40": [7.44, 9.19, 4.22], "Hf41": [1.86, 10.45, 6.56], "O42": [3.47, 10.21, 2.67], "O43": [1.66, 6.58, 8.1], "O44": [9.22, 10.41, 8.23], "O45": [0.13, 1.85, 9.86], "O46": [1.21, 11.11, 8.51], "O47": [4.93, 4.64, 1.82], "O48": [6.63, 3.05, 3.89], "O49": [6.11, 0.31, 3.58], "O50": [8.25, 7.4, 5.01], "O51": [1.39, 4.44, 6.02], "O52": [7.1, 5.65, 6.84], "O53": [1.16, 10.37, 4.58], "O54": [1.91, 2.19, 1.54], "O55": [6.97, 10.4, 6.09], "O56": [7.01, 7.81, 2.64], "O57": [2.44, 1.8, 5.98], "O58": [3.19, 5.27, 3.77], "O59": [5.22, 0.73, 0.87], "O60": [6.11, 3.84, 10.69], "O61": [9.22, 3.45, 2.39], "O62": [10.06, 10.07, 0.39], "O63": [6.19, 1.78, 9.06], "O64": [8.75, 7.68, 0.3], "O65": [9.27, 7.61, 7.56], "O66": [0.29, 8.8, 9.83], "O67": [1.02, 6.71, 1.07], "O68": [3.43, 6.35, 10.47], "O69": [-0.01, 1.0, 6.14], "O70": [8.74, 4.92, 4.53], "O71": [2.76, 9.15, 8.17], "O72": [6.19, 1.91, 6.39], "O73": [0.29, 9.06, 6.97], "O74": [4.41, 7.23, 2.35], "O75": [7.53, 10.19, 0.2], "O76": [0.53, 2.8, 7.7], "O77": [6.3, 9.81, 8.47], "O78": [2.5, 0.6, 10.35], "O79": [4.18, 0.24, 6.24], "O80": [8.42, 4.79, 9.39], "O81": [3.49, 6.19, 6.14], "O82": [5.21, 9.02, 0.2], "O83": [3.61, 3.36, 10.44], "O84": [7.11, 7.07, 8.9], "O85": [5.04, 4.98, 8.83], "O86": [10.49, 1.15, 1.88], "O87": [10.36, 3.62, 0.23], "O88": [-0.1, 6.77, 5.61], "O89": [3.15, 8.67, 5.77], "O90": [0.32, 2.59, 4.22], "O91": [8.98, 2.14, 7.96], "O92": [8.61, 1.71, 4.59], "O93": [10.08, 5.15, 7.61], "O94": [7.62, 5.42, 1.79], "O95": [0.99, 9.52, 2.05], "O96": [8.11, 1.76, 0.65], "O97": [5.64, 8.34, 5.02], "O98": [4.2, 2.47, 2.83], "O99": [4.32, 3.54, 5.32], "O100": [2.15, 4.62, 1.44], "O101": [9.31, 9.54, 5.07], "O102": [4.77, 7.62, 7.74], "O103": [9.88, 7.18, 2.62], "O104": [5.92, 6.62, 0.36], "O105": [5.86, 5.68, 4.08], "O106": [2.15, 7.62, 3.52], "O107": [1.23, 4.25, 9.55], "O108": [3.85, 2.57, 8.04], "O109": [8.52, 10.3, 2.91], "O110": [0.46, 5.19, 3.32], "O111": [2.63, 8.92, 11.02], "Zr112": [7.44, 0.82, 7.65]}}, "gap_in_hse06_ev": 5.54, "gap_in_r2scan_ev": 4.41, "levels": [{"charges": "+1/0", "above_valence_edge_in_hse06_ev": 0.6, "below_conduction_edge_in_hse06_ev": 4.93, "above_valence_edge_in_r2scan_ev": -0.12, "notes_on_hse06": ["Here the spin changes on the atoms beside the Zr, and hardly on the Zr itself."]}, {"charges": "0/−1", "above_valence_edge_in_hse06_ev": 5.23, "below_conduction_edge_in_hse06_ev": 0.31, "above_valence_edge_in_r2scan_ev": 4.39}], "vertical_levels": [{"from_charge": "+1", "to_charge": "0", "above_valence_edge_in_hse06_ev": 2.72, "below_conduction_edge_in_hse06_ev": 2.82}, {"from_charge": "−1", "to_charge": "0", "above_valence_edge_in_hse06_ev": 4.14, "below_conduction_edge_in_hse06_ev": 1.4}], "states_in_hse06": [{"charge": "+1", "unpaired_electrons": 1, "carriers": "on or beside the defect", "lowest_of_the_charges_tried_at_fermi_levels": "below 0.60 eV", "formation_energy_in_r2scan_ev": 0.24, "correction_included_in_hse06_ev": 0.04, "bonds_of_the_added_Zr": "O at 2.04, O at 2.08, O at 2.11, O at 2.11, O at 2.16, O at 2.39, O at 2.62 Å", "atoms_with_most_spin": [{"atom": "O72", "spin": 0.68, "from_the_added_atom_angstrom": 2.4, "bonds": "Al at 1.83, Al at 2.03, Zr at 2.39 Å"}, {"atom": "O55", "spin": 0.31, "from_the_added_atom_angstrom": 2.1, "bonds": "Al at 1.91, Zr at 2.11, Hf at 2.22, Hf at 2.74 Å"}], "other_minima": [{"uncorrected_energy_over_this_in_hse06_ev": 0.78, "unpaired_electrons": 1}], "unpaired_electrons_tried_in_either_method": [1], "starts": {"HSE06": 3, "r²SCAN": 9}, "largest_force_ev_per_angstrom": 0.02, "relaxed_positions_of_atoms_that_moved_over_0.15_angstrom": {"O55": [6.85, 10.7, 6.29], "O75": [7.59, 10.3, -0.05], "O101": [9.16, 9.6, 5.12], "Zr112": [7.51, 0.71, 7.9]}}, {"charge": "0", "unpaired_electrons": 0, "lowest_of_the_charges_tried_at_fermi_levels": "above 0.60 eV and below 5.23 eV", "formation_energy_in_r2scan_ev": 0.12, "bonds_of_the_added_Zr": "O at 2.06, O at 2.07, O at 2.09, O at 2.13, O at 2.23, O at 2.27 Å", "unpaired_electrons_tried_in_either_method": [0], "starts": {"HSE06": 2, "r²SCAN": 8}, "largest_force_ev_per_angstrom": 0.018}, {"charge": "−1", "unpaired_electrons": 1, "carriers": "on or beside the defect", "lowest_of_the_charges_tried_at_fermi_levels": "above 5.23 eV", "formation_energy_in_r2scan_ev": 4.51, "correction_included_in_hse06_ev": 0.24, "bonds_of_the_added_Zr": "O at 2.08, O at 2.17, O at 2.20, O at 2.22, O at 2.27, O at 2.31 Å", "atoms_with_most_spin": [{"atom": "Zr112", "spin": 0.66}], "other_minima": [{"uncorrected_energy_over_this_in_hse06_ev": -0.36, "unpaired_electrons": 1, "carriers": "some trapped elsewhere in the film"}], "unpaired_electrons_tried_in_either_method": [1], "starts": {"HSE06": 2, "r²SCAN": 8}, "largest_force_ev_per_angstrom": 0.012}]}